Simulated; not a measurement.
{"material": "amorphous Ge₂₂Sb₂₂Se₃₄Te₂₂", "nominal_atomic_percent": {"Ge": 22.0, "Sb": 22.0, "Se": 34.0, "Te": 22.0}, "how_its_cells_were_made": "A learned potential (a NEP) cooled 6 melts of about 100 atoms (starting temperature 1200 K) at 0.7 K/ps, under 0.3 GPa, and another, PET-MAD, annealed them. VASP, in r²SCAN+rVV10 without spin, then relaxed each glass's atoms and volume at 0 K. The melts were cooled under a load, which was chosen to bring six trial glasses near their measured densities. So fast a quench leaves more disorder than a real glass has, and the composition may really crystallise or unmix.", "cell": "Number 1 of 6. One cell's values scatter about the glass's.", "atoms_in_the_cell": {"Ge": 22, "Sb": 22, "Se": 34, "Te": 22}, "structure": {"method": "A learned potential's quench, last relaxed in r²SCAN+rVV10 by our DFT code.", "cubic_cell_side_angstrom": 14.7, "positions_angstrom": {"Ge": [[7.76, 3.32, 8.06], [0.6, 4.83, 8.9], [7.27, 9.71, 5.29], [12.7, 10.25, 12.47], [0.37, 9.7, 12.18], [7.53, 7.3, 12.41], [8.09, 10.08, 2.95], [0.73, 1.13, 8.05], [3.99, 14.23, 4.24], [10.44, 4.71, 11.89], [6.33, 5.31, 13.28], [5.53, 11.5, 5.7], [10.93, 9.16, 4.33], [11.08, 14.41, 3.42], [5.34, 2.28, 11.34], [13.39, 13.43, 13.72], [13.27, 2.96, 10.45], [8.08, 10.66, 12.73], [5.94, 13.06, 12.03], [14.24, 11.83, 0.76], [13.98, 8.67, 4.26], [14.68, 5.39, 2.62]], "Sb": [[3.14, 8.08, 5.09], [4.5, 2.65, 6.89], [1.46, 11.67, 4.08], [9.51, 12.21, 0.22], [12.81, 8.84, 8.71], [2.91, 12.89, 6.33], [5.58, 12.46, 1.19], [1.98, 13.61, 11.82], [5.17, 13.97, 8.61], [8.77, 3.35, 4.61], [6.14, 6.48, 7.0], [11.81, 6.56, 0.01], [3.26, 7.59, 13.83], [3.02, 4.85, 0.25], [2.05, 2.18, 2.86], [9.94, 10.63, 6.37], [13.27, 4.22, 4.65], [10.93, 2.23, 6.39], [2.76, 8.3, 9.79], [7.75, 9.24, 9.24], [11.08, 8.66, 11.11], [11.34, 2.77, 1.32]], "Se": [[0.01, 7.74, 2.21], [6.25, 7.58, 4.62], [13.33, 0.92, 9.17], [1.12, 3.31, 7.07], [4.37, 1.94, 4.16], [0.68, 14.53, 6.11], [4.12, 14.34, 13.13], [12.74, 10.54, 3.53], [12.29, 7.39, 5.35], [6.99, 1.72, 6.42], [11.82, 2.64, 12.25], [9.84, 4.87, 14.41], [0.86, 9.25, 5.91], [9.59, 12.03, 2.9], [3.28, 1.98, 0.73], [1.13, 7.4, 12.26], [8.55, 5.29, 6.96], [2.36, 5.01, 2.91], [7.45, 13.86, 0.03], [4.19, 5.66, 12.2], [8.35, 6.8, 10.24], [12.43, 6.42, 12.17], [12.88, 12.45, 11.56], [4.73, 4.85, 5.57], [6.78, 0.33, 10.5], [6.78, 10.15, 0.94], [12.45, 10.24, 0.11], [9.89, 8.41, 7.67], [9.34, 10.89, 10.53], [9.62, 8.26, 2.54], [7.26, 3.21, 12.65], [9.14, 8.46, 13.71], [2.07, 6.48, 8.09], [5.77, 3.89, 9.22]], "Te": [[9.87, 2.29, 9.06], [0.33, 0.7, 13.42], [5.67, 5.56, 1.07], [2.33, 13.78, 2.24], [4.17, 9.39, 7.43], [5.86, 9.22, 11.82], [0.9, 3.81, 11.25], [10.95, 4.96, 3.19], [9.04, 1.36, 2.53], [11.07, 14.52, 14.39], [2.67, 0.94, 9.74], [12.68, 4.98, 8.83], [4.19, 11.84, 10.17], [1.72, 11.09, 13.91], [7.26, 12.32, 7.59], [10.35, 14.28, 5.97], [13.22, 1.65, 3.34], [13.91, 4.48, 0.29], [0.69, 10.27, 9.6], [12.39, 11.39, 7.7], [6.44, 13.37, 3.77], [3.56, 10.09, 3.12]]}}, "density": {"method": "The volume that VASP's r²SCAN+rVV10 gave after the learned potential's quench.", "known_error": "It was about 4% under the measured density in 32 chalcogenide glasses and films.", "g_per_cm3": 5.11}, "thermal_conductivity": {"method": "Calculated by the harmonic theory of Allen and Feldman, in r²SCAN+rVV10 without spin, by our plane-wave PAW DFT code. That relaxed the cell's atoms again at its volume, to 0.003 eV/Å, and found its force constants by perturbation theory, at 300 eV and Γ. They were interpolated to 4×4×4 wavevectors, with the long-ranged forces of the Born charges. A mode's diffusivity sums its couplings to the others by the heat flux, and we gave that sum's delta function a Gaussian's standard deviation of 0.35 meV, which is four spacings of the lower half of the modes. The modes have Bose–Einstein statistics, and the structure is frozen at every temperature. Anharmonicity, the long free paths of sound waves, any electrons' heat and a film's interfaces are left out.", "known_error": "It usually reads low, and it failed its check on changes. For about 35 chalcogenide glasses and films at room temperature, it gave a median of about 0.75 of the measured value, and 0.6 to 1.15 for eight in ten. Most bulk selenides read about 0.7, as did Ge₂Sb₂Te₅, the best-measured film, while one laboratory's films and two Te-rich glasses mostly read high. It followed the changes among bulk Ge–Ga–Se glasses, but among like tellurides it did worse than assuming none. Other temperatures are unchecked, and many such glasses soften or crystallise below 600 K.", "at_300_k_w_per_m_k": 0.144, "along_x_y_and_z_at_300_k_w_per_m_k": [0.143, 0.155, 0.135], "by_temperature_w_per_m_k": {"100 K": 0.133, "150 K": 0.139, "200 K": 0.142, "250 K": 0.143, "300 K": 0.144, "400 K": 0.145, "500 K": 0.145, "600 K": 0.145}}, "dielectric_response": {"method": "Perturbation theory in r²SCAN+rVV10 by our DFT code, on one shifted k-point, with the ions' part from the harmonic modes at Γ. One soft mode can dominate that part in a cell.", "known_error": "These weren't checked against measurements, and defect levels in a quenched cell's gap can inflate them. In 99 chalcogenide cells the electronic constant was a median 6% above that of a method in VASP, and the static one 9%. In this cell, the program warned that the k-points may be too few for this response.", "electronic_dielectric_constant": 12.6, "static_dielectric_constant": 26.9, "mean_born_charges_e": {"Ge": 2.01, "Sb": 2.91, "Se": -2.15, "Te": -1.6}}, "run_times": ["r²SCAN+rVV10 relaxation, perturbation theory with a field and Allen–Feldman sums in our DFT code (100 atoms): 1,076 s on 16 vCPUs (AMD EPYC)."]}